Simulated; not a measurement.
{"material": "amorphous Si₄₅B₃₂Al₂₃ oxide", "nominal_atomic_percent": {"Al": 8.44, "B": 11.74, "O": 63.3, "Si": 16.51}, "how_its_cells_were_made": "The learned potential PET-MAD-S 1.6 cooled 6 melts of about 99 atoms (starting temperature 3900 to 4500 K) at 110 to 120 K/ps, with its pressure corrected to DFT's, to 45% of their starting temperature, and then to 300 K in a few ps. VASP, in r²SCAN+rVV10 without spin, then relaxed each glass's atoms and volume at 0 K. Springs kept the hot anions from pairing. So fast a quench leaves more disorder than a real glass has, and the composition may really crystallise or unmix.", "cell": "Number 6 of 6. One cell's values scatter about the glass's.", "atoms_in_the_cell": {"Al": 8, "B": 12, "O": 62, "Si": 16}, "structure": {"method": "A learned potential's quench, last relaxed in r²SCAN+rVV10 by our DFT code.", "cubic_cell_side_angstrom": 11.347, "positions_angstrom": {"Al": [[7.77, 7.48, 3.2], [1.5, 6.39, 6.54], [8.34, 4.01, 7.66], [11.25, 9.78, 3.66], [7.97, 5.3, 4.83], [9.94, 1.19, 7.58], [4.32, 0.81, 2.05], [2.65, 0.38, 10.66]], "B": [[6.24, 9.65, 7.01], [8.95, 3.11, 2.92], [6.57, 0.4, 5.55], [10.31, 7.15, 4.67], [11.13, 3.6, 7.93], [5.18, 4.23, 0.06], [0.58, 10.1, 0.73], [10.39, 5.34, 6.39], [10.6, 5.04, 2.63], [1.58, 8.95, 5.64], [3.02, 8.61, 9.96], [1.06, 1.65, 8.7]], "O": [[4.29, 2.5, 2.47], [2.25, 9.29, 9.06], [5.93, 4.47, 10.29], [0.94, 9.95, 2.16], [8.19, 5.07, 9.03], [1.31, 10.85, 11.31], [0.49, 5.28, 3.14], [4.26, 8.16, 9.61], [9.1, 1.87, 3.36], [7.35, 5.74, 2.97], [3.03, 1.36, 0.75], [6.95, 6.25, 5.84], [1.6, 9.79, 4.44], [10.88, 8.19, 4.11], [4.86, 3.98, 5.46], [9.88, 1.35, 5.87], [9.69, 7.38, 10.72], [2.01, 7.72, 5.5], [9.13, 4.91, 6.26], [5.67, 0.2, 1.21], [2.48, 8.28, 11.21], [11.29, 4.82, 7.27], [2.33, 6.21, 1.48], [6.52, 8.18, 4.1], [10.19, 5.74, 1.52], [10.96, 9.04, 9.05], [8.54, 7.85, 1.7], [0.11, 0.79, 8.3], [6.98, 9.64, 8.16], [3.4, 11.05, 3.0], [8.73, 9.81, 10.1], [6.69, 0.11, 10.08], [9.06, 6.74, 4.31], [0.98, 9.49, 6.74], [9.81, 4.15, 3.33], [10.79, 9.42, 0.41], [7.35, 3.69, 4.57], [6.58, 7.01, 10.03], [1.94, 3.66, 1.74], [5.67, 8.48, 6.58], [10.09, 10.94, 3.89], [5.73, 4.51, 1.29], [3.13, 8.48, 2.43], [0.88, 3.03, 8.4], [7.92, 5.59, 0.34], [1.11, 7.16, 8.03], [2.62, 5.15, 6.23], [9.85, 3.04, 8.0], [6.93, 3.28, 7.09], [8.58, 0.42, 8.27], [4.7, 7.15, 0.64], [2.18, 1.35, 9.35], [6.07, 9.25, 11.28], [7.76, 0.14, 4.92], [5.9, 1.58, 5.35], [3.1, 4.99, 3.69], [10.98, 6.38, 5.67], [4.53, 6.63, 5.06], [5.99, 10.8, 6.32], [4.11, 10.81, 10.55], [3.95, 3.71, 0.02], [8.09, 3.4, 1.87]], "Si": [[3.29, 2.89, 1.27], [9.21, 0.76, 4.55], [7.76, 10.71, 9.12], [7.23, 4.73, 1.73], [7.14, 5.52, 10.11], [5.42, 7.91, 10.71], [1.99, 5.06, 2.56], [9.18, 6.75, 0.75], [3.81, 5.17, 5.16], [10.05, 8.96, 10.36], [5.62, 10.82, 11.12], [3.18, 7.51, 1.11], [2.46, 9.82, 2.98], [6.23, 3.14, 5.62], [5.91, 7.4, 5.4], [0.98, 8.74, 8.23]]}}, "density": {"method": "The volume that VASP's r²SCAN+rVV10 gave after the learned potential's quench.", "known_error": "It was 4% from the measured density (root mean square) in 45 oxide glasses and dense films.", "caution": "Some of these results are doubtful; see the notes after them.", "g_per_cm3": 2.03, "notes_on_the_results": {"caution": ["In this cell, 9.4% of the volume lies over 2.2 Å from any atom, where another cell of this glass has 3%. Such holes can put the density, the conductivity and the dielectric constants far under a dense film's."]}}, "thermal_conductivity": {"method": "Calculated by the harmonic theory of Allen and Feldman, in r²SCAN+rVV10 without spin, by our plane-wave PAW DFT code. That relaxed the cell's atoms again at its volume, to 0.003 eV/Å, and found its force constants by perturbation theory, at 500 eV and Γ. They were interpolated to 4×4×4 wavevectors, with the long-ranged forces of the Born charges. A mode's diffusivity sums its couplings to the others by the heat flux, and we gave that sum's delta function a Gaussian's standard deviation of 1.7 meV, which is four spacings of the lower half of the modes. The modes have Bose–Einstein statistics, and the structure is frozen at every temperature. Anharmonicity, the long free paths of sound waves, any electrons' heat and a film's interfaces are left out.", "known_error": "It usually reads low, and it failed its check on films. For about 55 bulk oxide glasses at room temperature, it gave a median 0.8 of the measured value, and 0.65 to 1.1 for eight in ten. About a quarter of those were measured as diffusivities, which we multiplied by our own heat capacities. For 19 oxide and nitride films the median was 0.8 too, but that range was 0.5 to 1.6, and it predicted the changes between one laboratory's films no better than assuming none. In–Zn and In–Ga–Zn oxides read 0.45 to 0.75, and no oxide of Hf or Zr could be checked. Other temperatures are nearly unchecked, and the cold values can be much lower still, as Si₃N₄'s was at 100 K.", "at_300_k_w_per_m_k": 0.735, "along_x_y_and_z_at_300_k_w_per_m_k": [0.72, 0.797, 0.687], "by_temperature_w_per_m_k": {"100 K": 0.37, "150 K": 0.508, "200 K": 0.606, "250 K": 0.679, "300 K": 0.735, "400 K": 0.812, "500 K": 0.861, "600 K": 0.894}}, "dielectric_response": {"method": "Perturbation theory in r²SCAN+rVV10 by our DFT code, on a shifted 2×2×2 mesh, with the ions' part from the harmonic modes at Γ. One soft mode can dominate that part in a cell.", "known_error": "These weren't themselves checked against measurements. In 356 oxide cells both constants were a median 2% above those of a method in VASP, whose static constant erred by about 25% against measured oxides. That one was 1.6 to 1.8 times too high for five of nine films with much La or Zr, and only 0.4 to 0.6 of the four highest measured constants, those of Nb₂O₅, SrTa₂O₆, LaLuO₃ and a bismuth borate.", "electronic_dielectric_constant": 2.11, "static_dielectric_constant": 3.89, "mean_born_charges_e": {"Al": 2.62, "B": 2.21, "O": -1.58, "Si": 3.15}}, "run_times": ["r²SCAN+rVV10 relaxation, perturbation theory with a field and Allen–Feldman sums in our DFT code (98 atoms): 441 s on 16 vCPUs (AMD EPYC)."]}